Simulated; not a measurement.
{"formula": "LiBaPuO5", "space_group": "C2/c", "property": "altermagnetism and spin splitting", "method": {"name": "r²SCAN+U (U = 1 eV on Pu)", "program": "dft", "known_error": "Its classing of a given order agreed with a second analysis for all 137 antiferromagnets in our tests, and r²SCAN overstated the largest splitting by 40% in the one metal that we set against photoemission (Yang et al., arXiv:2405.12575)."}, "notes": ["These values belong to the calculated collinear order, which may well not be the real one, and another order would have others.", "The remaining notes are on the crystal's structure and ground state.", "The moments on plutonium are the spins alone, without the orbital moment, which opposes the spin and is usually as large or larger. The real moments on plutonium, and their order, may be quite different, or they may vanish.", "With spin–orbit coupling a gap in r²SCAN+U is usually too narrow, so it needn't be nearer the real one than the gap without.", "r²SCAN+U can choose the wrong magnetic order, or give one to a crystal that really has none."], "caution": "Some of these results are doubtful; see the notes after them.", "values": {"is_altermagnet": true, "largest_spin_moment_within_a_sphere_μB": 1.15, "wave_type": "d", "mean_splitting_in_the_top_1_eV_of_filled_states_eV": 0.027, "mean_splitting_in_the_bottom_1_eV_of_empty_states_eV": 0.012, "largest_splitting_in_those_filled_states_eV": 0.132, "is_clearly_below_other_sorts_of_order": false, "best_other_order_less_best_altermagnet_meV_per_magnetic_atom": -0.1}, "structure": {"cell": {"a": 7.125, "b": 9.687, "c": 8.046, "beta": 113.52}, "sites": [["Li", "4e", 0, 0.3031, 0.25], ["Ba", "4e", 0, 0.6681, 0.25], ["Pu", "4a", 0, 0, 0], ["O", "4e", 0, 0.9346, 0.25], ["O", "8f", 0.0864, 0.1882, 0.0864], ["O", "8f", 0.2184, 0.4442, 0.4137]], "relaxed_in": "r²SCAN+U (U = 1 eV on Pu)", "starting_structure": "a calculated one from the Alexandria database"}, "ground_state": {"method": "r²SCAN+U", "program": "dft", "energy_above_hull_meV_per_atom": 46, "magnetic_order": "antiferromagnetic"}, "notes_on_the_results": {"notes": ["In the calculated order, spins are opposed in all of the Pu–Pu pairs at 4.02 Å. The real crystal's pattern can be another.", "It is an altermagnet, of d-wave type. No translation or inversion takes one spin's atoms to the other's, but a twofold rotation does. So the two spins' bands are split, with a sign that changes across two surfaces through Γ. Of the orders that were searched, the best that isn't an altermagnet lies within 0.5 meV per Pu of it, which is too close to rank. That compares the best order of each sort on the structure and k-points of the search's rougher runs, and so leaves out what each gains by relaxing. An order that alternates from cell to cell is no altermagnet. For each of the 5 distinct ways to double the cell, the one that is most like this order was also run, with no atom moved from this order's own relaxed structure. The lowest of those, which alternates across the (010) planes, lies within 0.5 meV per Pu of it, which is too close to rank. The energy that is given for the best other order counts the lowest of the doubled cells too.", "The splittings leave out spin–orbit coupling, and are between each band and the same band of the other spin at its k-point. A mean splitting is over a mesh of 251 k-points that is skewed to keep off the planes where symmetry allows no splitting. The largest splitting found in the top 1 eV of the filled states is 0.13 eV, between −0.35 and −0.21 eV from the valence top, at the zone-boundary point k = (0.5, 0.5, −0.5). Bands are paired in order of energy, which understates a splitting where they cross. Here k is in the reciprocal axes of the conventional cell."]}, "run_times": {"this_property": ["r²SCAN+U single point with band energies (16 atoms, 180 k-points, bands at 125 k-points, spin-polarised): 99 s on 16 vCPUs (Intel Xeon).", "r²SCAN+U single point, 6 runs (spin-polarised): from 52 s (16 atoms, 96 k-points) to 4.0 min (32 atoms, 48 k-points) on 16 vCPUs (Intel Xeon), summing to 11 min.", "Together these used 3.3 vCPU-hours."]}}